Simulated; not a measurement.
{"formula": "HfTi2N3", "space_group": "Immm", "property": "electric field gradients and quadrupole couplings", "method": {"name": "r²SCAN", "program": "dft", "known_error": "In our tests on 74 crystals, 83 quadrupole couplings of various elements lay typically 10% from the measured ones, and within 25% four times in five, though small ones can be far off."}, "notes": ["The gradients are for atoms at rest. Vzz is the tensor's principal value of largest size. A coupling is the size of eQVzz/h, for the isotope's tabulated quadrupole moment Q (Stone, IAEA, INDC(NDS)-0833, 2021). A site's number counts its element's sites in the structure's order.", "Spin–orbit coupling is left out, which can move the gradients at and beside Hf. In our tests it moved some heavy elements' by next to nothing, and Bi's in Bi₂Se₃ by over half."], "caution": "Some of these results are doubtful; see the notes after them.", "structure": {"cell": {"a": 3.077, "b": 4.347, "c": 9.227}, "sites": [["Hf", "2a", 0, 0, 0], ["Ti", "4i", 0, 0, 0.3289], ["N", "2d", 0.5, 0, 0.5], ["N", "4j", 0.5, 0, 0.1704]], "relaxed_in": "r²SCAN", "starting_structure": "a calculated one from the Alexandria database"}, "values": {"sites": {"Hf": {"Vzz_1e21_V_per_m2": -7.23, "asymmetry": 0.18, "isotope": "177Hf", "quadrupole_coupling_size_MHz": 589, "highest_NQR_line_MHz": 126}, "Ti": {"Vzz_1e21_V_per_m2": 0.3, "asymmetry": 0.28, "isotope": "49Ti", "quadrupole_coupling_size_MHz": 1.81, "highest_NQR_line_MHz": 0.385}, "N1": {"Vzz_1e21_V_per_m2": -1.98, "asymmetry": 0.05, "Vzz_axis": "along b (towards a neighbouring Hf)", "isotope": "14N", "quadrupole_coupling_size_MHz": 0.979, "highest_NQR_line_MHz": 0.747}, "N2": {"Vzz_1e21_V_per_m2": 0.86, "asymmetry": 0.03, "Vzz_axis": "along b (towards a neighbouring Ti)", "isotope": "14N", "quadrupole_coupling_size_MHz": 0.425, "highest_NQR_line_MHz": 0.322}}}, "ground_state": {"method": "r²SCAN", "program": "dft", "energy_above_hull_meV_per_atom": 32, "magnetic_order": "none"}, "notes_on_the_results": {"notes": ["By Löwdin's projections, N1's p orbital along the axis of Vzz holds 1.48 electrons, and the two across it 1.42 each on average; N2's p orbital along the axis of Vzz holds 1.42 electrons, and the two across it 1.44 each on average. These counts move charge from anions to cations, so they compare only between sites with like neighbours, and to about 0.03 electron. In our tests an imbalance of under 0.2 electron followed the gradient poorly.", "At Hf and Ti, a coarser mesh of k-points may change the gradient by up to a quarter, or by 0.04 × 10²¹ V/m² where it is small."]}, "run_times": {"this_property": ["r²SCAN single point with electric field gradients (6 atoms, 6,561 k-points): 15 s on 16 vCPUs (AMD EPYC).", "r²SCAN single point with electric field gradients (6 atoms, 3,000 k-points): 22 s on 4 vCPUs (AMD EPYC).", "r²SCAN single point (6 atoms, 1,536 k-points): 20 s on 4 vCPUs (AMD EPYC).", "Together these used 6.8 vCPU-minutes."]}}